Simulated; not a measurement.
{"material": "In on ZnSe(110)", "family": "semiconductors under one contact", "design": {"semiconductor": "ZnSe", "face": "(110)", "contact": "In"}, "name": "In on ZnSe(110)", "semiconductor": "ZnSe", "semiconductor_face": "(110)", "contact": "In", "contact_structure": "body-centred tetragonal", "contact_space_group": "I4/mmm", "spin": "none, so any magnetic order is left out", "terminating_element": null, "segregated_element": null, "method": "Periodic cells of alternating semiconductor and contact, each with two interfaces and its own orientation of the contact, which takes the strain. The learned potential PET-MAD chose each cell's endings and arrangement. Our DFT code then relaxed all but the semiconductor's middle in r²SCAN (PAW, 480 eV). A barrier joins r²SCAN's Fermi level to the bulk's HSE06 band edges through the electrostatic potential in that middle, with spin–orbit coupling in the valence edge. It and the interface energy are means of the cell's two interfaces. The interface energy is against the bulk semiconductor and the strained contact, whose strain energy is the learned potential's, at the chemical potentials given, which are in the middle of any range that is left free, and against the pure element for any added atoms. That with no reservoir has each cell at the potentials that favour it least, of those that the two crystals allow. A relaxation has settled once its forces are under 0.12 eV/Å and the next step promises under 0.03 eV, or once they are under 0.35 eV/Å and two steps have gained under 0.03 eV.", "check_against_measurements": {"summary": "The calculated electron barriers were compared with 84 published values, for cleanly laid metals and a few silicides on 16 semiconductors, and their difference between two semiconductors under one contact was 0.42 eV off (root mean square), or 0.38 eV without two partly finished cases. Diamond, SiC, GaN and ZnO were then set aside, as their barriers had been 0.6 to 1.2 eV off in separate checks of changing the contact, and on the other eleven it was 0.30 eV off, against 0.58 eV for predicting none, with barriers that were 0.16 eV too low on average, and nearly 0.4 eV on ZnS, ZnTe and CdTe. The difference between two contacts on one III–V crystal was worse than predicting none, and so was that between two nitrides or other such compounds on Si or Ge. On Ge, counting a later comparison, six of the seven contacts that were calculated under 0.35 eV measure 0.49 to 0.60. The ordered alloys, InAs, GaSb, AlSb, AlP, BP, BAs, BeTe, CdSe, the polar faces of CdS, compound contacts on any of these but Si and Ge, hole barriers, interface energies and the effect of changing the face are unchecked.", "properties": {"electron barrier": {"bar": "missed, with an error in a change of 0.42 eV, against a bar of 0.40 and 1.50 for predicting no change, once two partly finished cases are counted", "least_change_taken_as_resolved": "0.45 eV"}}, "failed": {"a barrier's change between two contacts on one III–V crystal": "an error in a change of 0.22 eV, against a bar of 0.40 and 0.17 for predicting no change", "a barrier's change between two nitrides or other such compounds on Si or Ge": "an error in a change of 0.36 eV, against a bar of 0.40 and 0.26 for predicting no change"}}, "notes": ["every interface is clean and at 0 K; the search lets the outer 3 to 4 Å of each crystal mix, which for a reactive metal can take up most or all of the contact, as that may be only 11 Å thick", "the search is short and can miss the lowest arrangement, and the barriers have no image lowering or band bending", "the k-mesh is shifted to leave out the zone's centre, so states at a band's very edge aren't sampled; a negative barrier means that the Fermi level lies in the band, and its size is rough", "VASP supplied the band edges' small steps from the k-mesh to the true extrema, and the spin–orbit shift"], "caution": "Some of these results are doubtful; see the notes after them.", "electron_barrier_eV": 0.42, "hole_barrier_eV": 1.87, "hse06_band_gap_eV": 2.29, "interface_energy_J_per_m2": -0.09, "interface_energy_with_no_reservoir_J_per_m2": 0.76, "values_are": "means over the cells", "cells_without_a_result": 0, "barrier_standard_error_eV": 0.18, "barrier_standard_error_is": "from these cells' scatter", "chemical_potentials_against_the_elements_eV": {"Zn": -0.85, "Se": -0.85, "In": 0.0}, "cells": [{"contact_face": "(110)", "contact_strains_percent": [4.6, -5.3], "area_angstrom2": 45.4, "formula": "In24Se30Zn22", "electron_barrier_eV": -0.11, "hole_barrier_eV": 2.4, "interface_energy_J_per_m2": -0.15, "k_mesh": [4, 4, 1], "largest_force_eV_per_angstrom": 0.054, "relaxation_settled": true, "thickest_mixed_layer_angstrom": 2.1, "contact_atoms": 24, "contact_atoms_over_3.6_angstrom_from_the_semiconductors": 15, "structure_from_the_learned_potential": {"lattice_angstrom": [[4.007, 5.667, 0.0], [-4.007, 5.667, 0.0], [-1.175, -4.233, 42.548]], "species": ["In", "In", "In", "In", "In", "In", "Se", "Se", "In", "In", "Se", "Se", "Se", "Se", "Zn", "Zn", "Zn", "Zn", "Se", "Se", "Se", "Se", "Zn", "Zn", "Se", "Se", "Zn", "Zn", "Se", "Se", "Zn", "Zn", "Se", "Se", "Zn", "Zn", "Se", "Se", "Zn", "Zn", "Se", "Se", "Zn", "Zn", "Se", "Se", "Zn", "Zn", "Se", "Se", "Zn", "Zn", "Zn", "Zn", "Se", "Se", "Se", "Se", "In", "In", "Se", "Se", "In", "In", "In", "In", "In", "In", "In", "In", "In", "In", "In", "In", "In", "In"], "cartesian_positions_angstrom": [[2.61, 9.141, -18.312], [-0.742, 6.468, -18.315], [1.105, 4.676, -16.63], [0.102, 10.574, -17.263], [0.047, 1.878, -15.981], [-0.072, 7.971, -15.843], [1.95, 7.024, -14.289], [-1.972, 6.978, -14.188], [2.006, 8.538, -12.2], [-2.0, 8.538, -12.159], [-0.001, 10.184, -12.238], [0.007, 4.509, -12.236], [2.004, 7.062, -10.001], [-2.0, 7.057, -9.977], [0.002, 11.278, -10.052], [0.003, 5.606, -10.051], [2.004, 8.508, -7.98], [-2.002, 8.511, -7.972], [0.0, 9.917, -8.037], [0.0, 4.248, -8.036], [-2.004, 7.084, -6.011], [2.004, 7.084, -6.011], [0.0, 0.0, -6.011], [0.0, 5.667, -6.011], [0.0, 9.918, -4.007], [0.0, 4.25, -4.007], [-2.004, 8.501, -4.007], [-2.004, 2.834, -4.007], [-2.004, 7.084, -2.004], [2.004, 7.084, -2.004], [0.0, 0.0, -2.004], [0.0, 5.667, -2.004], [0.0, 9.918, 0.0], [0.0, 4.25, 0.0], [-2.004, 8.501, 0.0], [-2.004, 2.834, 0.0], [-2.004, 7.084, 2.004], [2.004, 7.084, 2.004], [0.0, 0.0, 2.004], [0.0, 5.667, 2.004], [0.0, 9.918, 4.007], [0.0, 4.25, 4.007], [2.004, 2.834, 4.007], [-2.004, 2.834, 4.007], [-2.004, 7.084, 6.011], [2.004, 7.084, 6.011], [0.0, 0.0, 6.011], [0.0, 5.667, 6.011], [-0.0, 9.913, 8.033], [-0.0, 4.25, 8.038], [2.006, 8.506, 7.98], [-2.004, 8.511, 7.971], [-0.0, 11.266, 10.05], [0.002, 5.612, 10.05], [2.009, 7.061, 10.005], [-2.007, 7.052, 9.977], [0.0, 10.163, 12.231], [0.005, 4.519, 12.233], [2.013, 8.532, 12.203], [-2.005, 8.534, 12.155], [2.065, 7.03, 14.304], [-2.091, 6.965, 14.187], [-0.061, 7.432, 15.902], [0.066, 2.26, 15.914], [-0.164, 4.772, 17.226], [2.187, 6.476, 18.196], [-0.65, 9.275, 18.005], [-2.724, 6.12, 18.01], [-1.998, 3.442, 19.595], [0.862, 4.156, 20.067], [-3.847, 5.773, 20.851], [-1.322, 7.521, 20.41], [1.381, 6.729, 21.478], [-3.008, 7.684, 23.141], [-0.206, 9.237, 22.863], [-1.183, 4.809, 22.471]]}, "structure_relaxed_in_r2scan": {"lattice_angstrom": [[4.007, 5.667, 0.0], [-4.007, 5.667, 0.0], [-1.056, -4.043, 42.658]], "species": ["In", "In", "In", "In", "In", "In", "Se", "Se", "In", "In", "Se", "Se", "Se", "Se", "Zn", "Zn", "Zn", "Zn", "Se", "Se", "Se", "Se", "Zn", "Zn", "Se", "Se", "Zn", "Zn", "Se", "Se", "Zn", "Zn", "Se", "Se", "Zn", "Zn", "Se", "Se", "Zn", "Zn", "Se", "Se", "Zn", "Zn", "Se", "Se", "Zn", "Zn", "Se", "Se", "Zn", "Zn", "Zn", "Zn", "Se", "Se", "Se", "Se", "In", "In", "Se", "Se", "In", "In", "In", "In", "In", "In", "In", "In", "In", "In", "In", "In", "In", "In"], "cartesian_positions_angstrom": [[2.535, 9.006, -18.223], [-1.02, 6.345, -18.196], [1.15, 4.671, -16.8], [0.113, 10.73, -17.406], [0.039, 1.958, -15.922], [0.064, 8.074, -15.969], [1.956, 6.996, -14.266], [-1.886, 7.016, -14.267], [2.011, 8.529, -12.216], [-1.981, 8.54, -12.231], [0.017, 10.207, -12.213], [0.015, 4.511, -12.21], [2.006, 7.065, -9.972], [-1.991, 7.071, -9.987], [0.008, 11.288, -10.05], [0.007, 5.607, -10.051], [2.004, 8.509, -7.998], [-1.999, 8.508, -8.003], [0.003, 9.922, -8.014], [0.002, 4.25, -8.011], [-2.004, 7.084, -6.011], [2.004, 7.084, -6.011], [0.0, 0.0, -6.011], [0.0, 5.667, -6.011], [0.0, 9.918, -4.007], [0.0, 4.25, -4.007], [-2.004, 8.501, -4.007], [-2.004, 2.834, -4.007], [-2.004, 7.084, -2.004], [2.004, 7.084, -2.004], [0.0, 0.0, -2.004], [0.0, 5.667, -2.004], [0.0, 9.918, 0.0], [0.0, 4.25, 0.0], [-2.004, 8.501, 0.0], [-2.004, 2.834, 0.0], [-2.004, 7.084, 2.004], [2.004, 7.084, 2.004], [0.0, 0.0, 2.004], [0.0, 5.667, 2.004], [0.0, 9.918, 4.007], [0.0, 4.25, 4.007], [2.004, 2.834, 4.007], [-2.004, 2.834, 4.007], [-2.004, 7.084, 6.011], [2.004, 7.084, 6.011], [0.0, 0.0, 6.011], [0.0, 5.667, 6.011], [-0.001, 9.912, 8.009], [-0.002, 4.249, 8.012], [2.004, 8.5, 8.009], [-2.007, 8.507, 7.994], [-0.007, 11.261, 10.05], [-0.002, 5.607, 10.049], [2.003, 7.059, 9.996], [-2.013, 7.047, 9.958], [-0.014, 10.151, 12.203], [-0.003, 4.51, 12.207], [2.003, 8.517, 12.251], [-2.015, 8.515, 12.185], [2.043, 6.965, 14.28], [-2.142, 6.878, 14.124], [-0.125, 7.302, 15.884], [0.05, 2.197, 15.932], [0.015, 4.694, 17.298], [2.333, 6.329, 18.319], [-0.741, 9.176, 17.957], [-2.632, 6.104, 18.0], [-2.05, 3.373, 19.29], [0.697, 4.196, 20.3], [-3.711, 5.81, 20.817], [-1.266, 7.664, 20.568], [1.504, 6.824, 21.614], [-3.172, 7.842, 23.136], [-0.237, 9.425, 22.925], [-1.18, 4.98, 22.583]]}}, {"contact_face": "(110)", "contact_strains_percent": [4.9, -5.6], "area_angstrom2": 68.1, "formula": "In35Se40Zn33", "electron_barrier_eV": 0.57, "hole_barrier_eV": 1.72, "interface_energy_J_per_m2": -0.08, "rough_electron_barriers_at_the_semiconductors_upper_and_lower_faces_from_the_field_in_its_middle_eV": [0.37, 0.78], "k_mesh": [4, 4, 1], "largest_force_eV_per_angstrom": 0.073, "relaxation_settled": true, "thickest_mixed_layer_angstrom": 2.1, "contact_atoms": 35, "contact_atoms_over_3.6_angstrom_from_the_semiconductors": 26, "structure_from_the_learned_potential": {"lattice_angstrom": [[4.007, 5.667, 0.0], [-8.015, 5.667, 0.0], [2.146, -3.546, 39.796]], "species": ["In", "In", "In", "In", "In", "In", "In", "In", "In", "In", "In", "In", "Se", "Se", "Se", "Se", "Se", "Zn", "Zn", "Se", "Zn", "Zn", "Zn", "Zn", "Se", "Se", "Se", "Se", "Se", "Se", "Zn", "Zn", "Zn", "Se", "Se", "Se", "Zn", "Zn", "Zn", "Se", "Se", "Se", "Zn", "Zn", "Zn", "Se", "Se", "Se", "Zn", "Zn", "Zn", "Se", "Se", "Se", "Zn", "Zn", "Zn", "Se", "Se", "Se", "Zn", "Zn", "Zn", "Se", "Se", "Se", "Zn", "Zn", "Zn", "Se", "Se", "Se", "Zn", "Zn", "Zn", "Zn", "Zn", "Se", "Se", "Se", "Zn", "Se", "Se", "In", "Se", "In", "In", "In", "Se", "In", "In", "In", "In", "In", "In", "In", "In", "In", "In", "In", "In", "In", "In", "In", "In", "In", "In", "In"], "cartesian_positions_angstrom": [[-3.889, 7.61, -16.622], [-0.431, 1.642, -16.524], [-1.62, 4.751, -16.331], [-3.624, 2.675, -16.775], [-6.189, 4.372, -16.147], [1.641, 4.031, -15.915], [-1.518, 7.131, -14.726], [-6.027, 6.854, -14.677], [1.518, 6.576, -14.474], [-2.039, 2.735, -12.357], [-6.011, 8.347, -12.297], [-1.975, 8.474, -12.318], [-4.037, 10.135, -12.224], [-3.984, 4.552, -12.215], [0.006, 4.445, -12.2], [-1.99, 7.094, -9.999], [2.001, 7.069, -9.99], [-0.0, 5.627, -10.052], [-4.024, 11.274, -10.06], [-6.018, 7.046, -9.958], [-3.988, 5.636, -10.046], [-2.003, 2.838, -7.991], [-1.996, 8.516, -7.988], [-6.016, 8.515, -7.984], [-0.006, 4.252, -8.031], [-4.01, 9.913, -8.03], [-3.999, 4.256, -8.03], [-2.004, 7.084, -6.011], [-6.011, 7.084, -6.011], [-2.004, 1.417, -6.011], [-4.007, 5.667, -6.011], [-8.014, 5.667, -6.011], [0.0, 5.667, -6.011], [-4.007, 4.25, -4.007], [-4.007, 9.918, -4.007], [0.0, 4.25, -4.007], [-2.004, 8.501, -4.007], [-6.011, 8.501, -4.007], [-2.004, 2.834, -4.007], [-2.004, 7.084, -2.004], [-6.011, 7.084, -2.004], [-2.004, 1.417, -2.004], [-4.007, 5.667, -2.004], [-8.014, 5.667, -2.004], [0.0, 5.667, -2.004], [-4.007, 4.25, 0.0], [-4.007, 9.918, 0.0], [0.0, 4.25, 0.0], [-2.004, 8.501, 0.0], [-6.011, 8.501, 0.0], [-2.004, 2.834, 0.0], [-2.004, 7.084, 2.004], [-6.011, 7.084, 2.004], [-2.004, 1.417, 2.004], [-4.007, 5.667, 2.004], [-8.014, 5.667, 2.004], [0.0, 5.667, 2.004], [-4.007, 4.25, 4.007], [-4.007, 9.918, 4.007], [0.0, 4.25, 4.007], [-2.004, 8.501, 4.007], [-6.011, 8.501, 4.007], [-2.004, 2.834, 4.007], [-2.004, 7.084, 6.011], [-6.011, 7.084, 6.011], [-2.004, 1.417, 6.011], [-4.007, 5.667, 6.011], [-8.014, 5.667, 6.011], [0.0, 5.667, 6.011], [0.008, 4.246, 8.028], [-4.011, 9.914, 8.036], [-4.011, 4.252, 8.046], [-2.0, 2.852, 7.97], [-6.009, 8.5, 7.985], [-2.006, 8.515, 7.975], [0.006, 5.656, 10.011], [-4.041, 11.308, 10.027], [2.006, 7.098, 9.971], [-2.009, 7.073, 9.976], [-6.004, 7.04, 10.016], [-3.968, 5.598, 10.079], [-3.966, 10.086, 12.176], [-0.028, 4.595, 12.21], [1.932, 2.918, 12.158], [-3.968, 4.358, 12.22], [-1.908, 2.667, 12.409], [-1.93, 8.19, 12.442], [3.115, 6.328, 14.178], [-6.247, 7.093, 14.267], [-1.888, 6.988, 14.996], [-0.986, 4.33, 16.012], [0.801, 7.787, 16.102], [-4.171, 5.177, 15.126], [-2.379, 9.433, 16.475], [2.832, 5.108, 16.754], [1.323, 2.615, 16.779], [-4.142, 7.449, 18.184], [-0.978, 8.0, 18.768], [0.582, 5.396, 18.831], [-6.76, 5.699, 18.655], [-2.619, 4.917, 18.608], [-1.175, 2.078, 18.552], [2.517, 1.095, 21.121], [-2.161, 6.726, 21.355], [0.493, 3.41, 21.046], [4.045, 3.765, 20.614], [-0.094, 9.652, 21.115], [1.809, 7.18, 21.286]]}, "structure_relaxed_in_r2scan": {"lattice_angstrom": [[4.007, 5.667, 0.0], [-8.015, 5.667, 0.0], [1.977, -3.6, 39.945]], "species": ["In", "In", "In", "In", "In", "In", "In", "In", "In", "In", "In", "In", "Se", "Se", "Se", "Se", "Se", "Zn", "Zn", "Se", "Zn", "Zn", "Zn", "Zn", "Se", "Se", "Se", "Se", "Se", "Se", "Zn", "Zn", "Zn", "Se", "Se", "Se", "Zn", "Zn", "Zn", "Se", "Se", "Se", "Zn", "Zn", "Zn", "Se", "Se", "Se", "Zn", "Zn", "Zn", "Se", "Se", "Se", "Zn", "Zn", "Zn", "Se", "Se", "Se", "Zn", "Zn", "Zn", "Se", "Se", "Se", "Zn", "Zn", "Zn", "Se", "Se", "Se", "Zn", "Zn", "Zn", "Zn", "Zn", "Se", "Se", "Se", "Zn", "Se", "Se", "In", "Se", "In", "In", "In", "Se", "In", "In", "In", "In", "In", "In", "In", "In", "In", "In", "In", "In", "In", "In", "In", "In", "In", "In", "In"], "cartesian_positions_angstrom": [[-3.835, 7.437, -16.647], [-0.468, 1.433, -16.73], [-1.547, 4.893, -16.464], [-3.511, 2.738, -16.773], [-6.176, 4.361, -16.186], [1.409, 3.975, -15.762], [-1.533, 7.245, -14.78], [-6.09, 6.878, -14.731], [1.585, 6.65, -14.56], [-2.058, 2.724, -12.348], [-6.03, 8.33, -12.3], [-1.961, 8.512, -12.311], [-4.054, 10.123, -12.21], [-3.973, 4.578, -12.204], [-0.013, 4.415, -12.175], [-1.987, 7.1, -10.0], [1.993, 7.06, -9.976], [-0.005, 5.613, -10.055], [-4.03, 11.268, -10.059], [-6.023, 7.038, -9.946], [-3.985, 5.64, -10.039], [-2.004, 2.836, -8.008], [-1.996, 8.517, -8.007], [-6.02, 8.517, -7.999], [-0.009, 4.252, -8.012], [-4.011, 9.912, -8.012], [-3.998, 4.257, -8.012], [-2.004, 7.084, -6.011], [-6.011, 7.084, -6.011], [-2.004, 1.417, -6.011], [-4.007, 5.667, -6.011], [-8.014, 5.667, -6.011], [0.0, 5.667, -6.011], [-4.007, 4.25, -4.007], [-4.007, 9.918, -4.007], [0.0, 4.25, -4.007], [-2.004, 8.501, -4.007], [-6.011, 8.501, -4.007], [-2.004, 2.834, -4.007], [-2.004, 7.084, -2.004], [-6.011, 7.084, -2.004], [-2.004, 1.417, -2.004], [-4.007, 5.667, -2.004], [-8.014, 5.667, -2.004], [0.0, 5.667, -2.004], [-4.007, 4.25, 0.0], [-4.007, 9.918, 0.0], [0.0, 4.25, 0.0], [-2.004, 8.501, 0.0], [-6.011, 8.501, 0.0], [-2.004, 2.834, 0.0], [-2.004, 7.084, 2.004], [-6.011, 7.084, 2.004], [-2.004, 1.417, 2.004], [-4.007, 5.667, 2.004], [-8.014, 5.667, 2.004], [0.0, 5.667, 2.004], [-4.007, 4.25, 4.007], [-4.007, 9.918, 4.007], [0.0, 4.25, 4.007], [-2.004, 8.501, 4.007], [-6.011, 8.501, 4.007], [-2.004, 2.834, 4.007], [-2.004, 7.084, 6.011], [-6.011, 7.084, 6.011], [-2.004, 1.417, 6.011], [-4.007, 5.667, 6.011], [-8.014, 5.667, 6.011], [0.0, 5.667, 6.011], [0.014, 4.248, 8.013], [-4.005, 9.915, 8.016], [-4.012, 4.254, 8.021], [-1.999, 2.857, 7.984], [-6.005, 8.502, 8.0], [-2.001, 8.505, 7.998], [0.005, 5.668, 10.004], [-4.046, 11.317, 10.015], [2.012, 7.108, 9.965], [-2.004, 7.079, 9.972], [-5.997, 7.044, 10.001], [-3.948, 5.607, 10.065], [-3.943, 10.092, 12.146], [-0.001, 4.615, 12.202], [1.956, 2.938, 12.141], [-3.964, 4.318, 12.166], [-1.878, 2.677, 12.425], [-1.943, 8.122, 12.528], [3.155, 6.294, 14.152], [-6.183, 7.059, 14.211], [-1.885, 6.823, 15.123], [-0.921, 4.197, 16.198], [0.693, 7.893, 16.144], [-4.196, 5.03, 15.0], [-2.558, 9.376, 16.399], [2.717, 5.243, 16.819], [1.526, 2.546, 16.776], [-4.052, 7.443, 18.347], [-0.907, 8.35, 18.81], [0.38, 5.478, 18.853], [-6.69, 5.694, 18.635], [-2.618, 4.856, 18.78], [-1.138, 2.036, 18.689], [2.572, 1.075, 21.217], [-1.981, 6.765, 21.248], [0.59, 3.492, 21.094], [3.849, 3.903, 20.574], [-0.109, 9.74, 21.37], [1.576, 7.079, 21.327]]}}, {"contact_face": "(112)", "contact_strains_percent": [0.9, -3.6], "area_angstrom2": 45.4, "formula": "In24Se28Zn22", "electron_barrier_eV": 0.51, "hole_barrier_eV": 1.78, "interface_energy_J_per_m2": -0.06, "k_mesh": [6, 4, 1], "largest_force_eV_per_angstrom": 0.117, "relaxation_settled": true, "thickest_mixed_layer_angstrom": 2.1, "contact_atoms": 24, "contact_atoms_over_3.6_angstrom_from_the_semiconductors": 14, "structure_from_the_learned_potential": {"lattice_angstrom": [[0.0, 5.667, 0.0], [-8.015, 0.0, 0.0], [2.794, 0.553, 40.757]], "species": ["In", "In", "In", "In", "Se", "In", "Se", "In", "Se", "Se", "Zn", "Se", "Zn", "Zn", "Zn", "Se", "Se", "Se", "Se", "Zn", "Zn", "Se", "Se", "Zn", "Zn", "Se", "Se", "Zn", "Zn", "Se", "Se", "Zn", "Zn", "Se", "Se", "Zn", "Zn", "Se", "Se", "Zn", "Zn", "Se", "Se", "Zn", "Zn", "Se", "Se", "Zn", "Zn", "Zn", "Se", "Zn", "Se", "Se", "In", "Se", "In", "Se", "In", "In", "In", "In", "In", "In", "In", "In", "In", "In", "In", "In", "In", "In", "In", "In"], "cartesian_positions_angstrom": [[-5.985, 3.323, -16.09], [-3.356, 4.691, -16.097], [0.333, -0.144, -15.024], [-2.046, 1.457, -15.105], [-5.58, 1.438, -14.169], [-2.1, 2.622, -12.499], [-0.063, 4.425, -12.199], [-5.978, 2.898, -12.101], [-3.957, 4.515, -12.181], [-6.008, 1.365, -9.966], [-0.039, 5.638, -10.043], [-1.998, 1.436, -10.03], [-3.954, 5.619, -10.019], [-6.013, 2.84, -7.976], [-2.0, 2.839, -7.989], [-8.015, 4.25, -8.042], [-4.007, 4.241, -8.022], [-6.011, 1.417, -6.011], [-2.004, 1.417, -6.011], [-4.007, 0.0, -6.011], [0.0, 0.0, -6.011], [-4.007, 4.25, -4.007], [0.0, 4.25, -4.007], [-2.004, 2.834, -4.007], [-6.011, 2.834, -4.007], [-2.004, 1.417, -2.004], [-6.011, 1.417, -2.004], [0.0, 0.0, -2.004], [-4.007, 0.0, -2.004], [0.0, 4.25, 0.0], [-4.007, 4.25, 0.0], [-6.011, 2.834, 0.0], [-2.004, 2.834, 0.0], [-6.011, 1.417, 2.004], [-2.004, 1.417, 2.004], [-4.007, 0.0, 2.004], [0.0, 0.0, 2.004], [-4.007, 4.25, 4.007], [0.0, 4.25, 4.007], [-2.004, 2.834, 4.007], [-6.011, 2.834, 4.007], [-2.004, 1.417, 6.011], [-6.011, 1.417, 6.011], [0.0, 0.0, 6.011], [-4.007, 0.0, 6.011], [-0.009, 4.237, 8.015], [-4.002, 4.257, 8.043], [-6.0, 2.855, 7.978], [-2.016, 2.828, 7.992], [-7.994, 5.642, 9.995], [-5.997, 1.404, 9.972], [-4.04, 5.587, 10.092], [-2.026, 1.385, 10.008], [-7.94, 4.513, 12.134], [-1.976, 2.942, 12.159], [-4.083, 4.447, 12.272], [-6.052, 2.635, 12.375], [-1.688, 1.386, 14.199], [-6.895, 1.36, 14.773], [-6.968, 4.325, 15.966], [-4.043, 0.693, 15.862], [-1.605, 2.932, 16.534], [-1.842, 5.682, 18.043], [-7.085, 1.561, 17.9], [-4.434, 3.57, 17.486], [-7.176, 4.43, 19.304], [-4.473, 1.01, 19.442], [-1.538, 2.506, 19.977], [-4.426, 3.883, 20.738], [-1.69, 5.26, 21.446], [-6.716, 0.583, 21.831], [-0.894, 2.459, 23.021], [-6.005, 3.75, 23.486], [-3.902, 1.449, 22.703]]}, "structure_relaxed_in_r2scan": {"lattice_angstrom": [[0.0, 5.667, 0.0], [-8.015, 0.0, 0.0], [2.845, 0.605, 40.916]], "species": ["In", "In", "In", "In", "Se", "In", "Se", "In", "Se", "Se", "Zn", "Se", "Zn", "Zn", "Zn", "Se", "Se", "Se", "Se", "Zn", "Zn", "Se", "Se", "Zn", "Zn", "Se", "Se", "Zn", "Zn", "Se", "Se", "Zn", "Zn", "Se", "Se", "Zn", "Zn", "Se", "Se", "Zn", "Zn", "Se", "Se", "Zn", "Zn", "Se", "Se", "Zn", "Zn", "Zn", "Se", "Zn", "Se", "Se", "In", "Se", "In", "Se", "In", "In", "In", "In", "In", "In", "In", "In", "In", "In", "In", "In", "In", "In", "In", "In"], "cartesian_positions_angstrom": [[-5.952, 3.294, -16.15], [-3.294, 4.592, -16.02], [0.295, -0.134, -15.146], [-2.133, 1.473, -15.089], [-5.606, 1.413, -14.195], [-2.081, 2.636, -12.484], [-0.044, 4.444, -12.194], [-5.971, 2.905, -12.14], [-3.956, 4.524, -12.142], [-6.005, 1.385, -9.963], [-0.032, 5.643, -10.059], [-1.994, 1.431, -9.998], [-3.955, 5.628, -10.012], [-6.016, 2.849, -7.998], [-1.995, 2.842, -8.01], [-8.012, 4.26, -8.021], [-4.006, 4.243, -7.996], [-6.011, 1.417, -6.011], [-2.004, 1.417, -6.011], [-4.007, 0.0, -6.011], [0.0, 0.0, -6.011], [-4.007, 4.25, -4.007], [0.0, 4.25, -4.007], [-2.004, 2.834, -4.007], [-6.011, 2.834, -4.007], [-2.004, 1.417, -2.004], [-6.011, 1.417, -2.004], [0.0, 0.0, -2.004], [-4.007, 0.0, -2.004], [0.0, 4.25, 0.0], [-4.007, 4.25, 0.0], [-6.011, 2.834, 0.0], [-2.004, 2.834, 0.0], [-6.011, 1.417, 2.004], [-2.004, 1.417, 2.004], [-4.007, 0.0, 2.004], [0.0, 0.0, 2.004], [-4.007, 4.25, 4.007], [0.0, 4.25, 4.007], [-2.004, 2.834, 4.007], [-6.011, 2.834, 4.007], [-2.004, 1.417, 6.011], [-6.011, 1.417, 6.011], [0.0, 0.0, 6.011], [-4.007, 0.0, 6.011], [-0.007, 4.235, 7.995], [-4.0, 4.254, 8.019], [-6.0, 2.849, 8.003], [-2.015, 2.829, 8.012], [-7.994, 5.64, 9.997], [-5.996, 1.398, 9.968], [-4.037, 5.584, 10.087], [-2.021, 1.384, 9.994], [-7.938, 4.516, 12.123], [-1.964, 2.929, 12.186], [-4.07, 4.432, 12.237], [-6.053, 2.634, 12.393], [-1.695, 1.336, 14.184], [-6.847, 1.319, 14.805], [-6.988, 4.274, 15.862], [-4.005, 0.652, 15.868], [-1.578, 2.957, 16.503], [-1.697, 5.692, 17.958], [-7.062, 1.593, 18.046], [-4.502, 3.575, 17.44], [-7.162, 4.497, 19.365], [-4.303, 1.004, 19.403], [-1.563, 2.615, 19.81], [-4.446, 3.861, 20.807], [-1.738, 5.334, 21.374], [-6.85, 0.509, 22.027], [-0.992, 2.492, 22.932], [-5.998, 3.723, 23.552], [-3.977, 1.486, 22.824]]}}, {"contact_face": "(110)", "contact_strains_percent": [4.9, -5.6], "area_angstrom2": 68.1, "formula": "In38Se39Zn33", "electron_barrier_eV": 0.71, "hole_barrier_eV": 1.58, "interface_energy_J_per_m2": -0.06, "k_mesh": [4, 4, 1], "largest_force_eV_per_angstrom": 0.047, "relaxation_settled": true, "thickest_mixed_layer_angstrom": 0.0, "contact_atoms": 38, "contact_atoms_over_3.6_angstrom_from_the_semiconductors": 29, "structure_from_the_learned_potential": {"lattice_angstrom": [[4.007, 5.667, 0.0], [-8.015, 5.667, 0.0], [-3.678, 4.822, 40.399]], "species": ["In", "In", "In", "In", "In", "In", "In", "In", "In", "In", "In", "In", "In", "Se", "Se", "Se", "Se", "Se", "Zn", "Se", "Zn", "Zn", "Zn", "Zn", "Zn", "Se", "Se", "Se", "Se", "Se", "Se", "Zn", "Zn", "Zn", "Se", "Se", "Se", "Zn", "Zn", "Zn", "Se", "Se", "Se", "Zn", "Zn", "Zn", "Se", "Se", "Se", "Zn", "Zn", "Zn", "Se", "Se", "Se", "Zn", "Zn", "Zn", "Se", "Se", "Se", "Zn", "Zn", "Zn", "Se", "Se", "Se", "Zn", "Zn", "Zn", "Se", "Se", "Se", "Zn", "Zn", "Zn", "Zn", "Zn", "Se", "Zn", "Se", "Se", "Se", "Se", "Se", "In", "In", "In", "In", "In", "In", "In", "In", "In", "In", "In", "In", "In", "In", "In", "In", "In", "In", "In", "In", "In", "In", "In", "In", "In"], "cartesian_positions_angstrom": [[-0.365, 2.208, -17.058], [-5.616, 3.582, -16.212], [-4.297, 8.134, -17.4], [-0.514, 6.322, -16.418], [1.58, 4.18, -15.897], [-2.683, 4.08, -16.126], [-5.695, 7.073, -14.873], [1.88, 7.04, -14.788], [-3.797, 10.787, -14.842], [-2.844, 6.628, -14.553], [-1.973, 8.275, -12.382], [-1.996, 2.714, -12.325], [-6.047, 8.424, -12.402], [-4.031, 4.428, -12.207], [-0.034, 4.501, -12.223], [-3.955, 10.1, -12.103], [1.991, 7.066, -9.983], [-5.987, 7.111, -10.012], [-4.023, 5.608, -10.058], [-2.01, 7.04, -9.973], [-0.01, 5.596, -10.049], [-3.98, 11.375, -9.99], [-2.001, 8.504, -7.991], [-2.008, 2.847, -7.985], [-6.004, 8.514, -7.987], [-4.014, 4.248, -8.031], [0.0, 4.241, -8.025], [-3.999, 9.923, -8.032], [-2.004, 7.084, -6.011], [-6.011, 7.084, -6.011], [-2.004, 1.417, -6.011], [-4.007, 5.667, -6.011], [-8.014, 5.667, -6.011], [0.0, 5.667, -6.011], [-4.007, 4.25, -4.007], [-4.007, 9.918, -4.007], [0.0, 4.25, -4.007], [-2.004, 8.501, -4.007], [-6.011, 8.501, -4.007], [-2.004, 2.834, -4.007], [-2.004, 7.084, -2.004], [-6.011, 7.084, -2.004], [-2.004, 1.417, -2.004], [-4.007, 5.667, -2.004], [-8.014, 5.667, -2.004], [0.0, 5.667, -2.004], [-4.007, 4.25, 0.0], [-4.007, 9.918, 0.0], [0.0, 4.25, 0.0], [-2.004, 8.501, 0.0], [-6.011, 8.501, 0.0], [-2.004, 2.834, 0.0], [-2.004, 7.084, 2.004], [-6.011, 7.084, 2.004], [-2.004, 1.417, 2.004], [-4.007, 5.667, 2.004], [-8.014, 5.667, 2.004], [0.0, 5.667, 2.004], [-4.007, 4.25, 4.007], [-4.007, 9.918, 4.007], [0.0, 4.25, 4.007], [-2.004, 8.501, 4.007], [-6.011, 8.501, 4.007], [-2.004, 2.834, 4.007], [-2.004, 7.084, 6.011], [-6.011, 7.084, 6.011], [-2.004, 1.417, 6.011], [-4.007, 5.667, 6.011], [-8.014, 5.667, 6.011], [0.0, 5.667, 6.011], [-4.009, 4.243, 8.012], [-4.003, 9.912, 8.031], [-0.004, 4.253, 8.032], [-2.007, 8.503, 7.998], [-1.998, 2.844, 7.983], [-6.013, 8.514, 7.989], [-4.007, 5.673, 9.976], [-3.982, 11.262, 10.061], [2.018, 7.026, 9.948], [-0.022, 5.624, 10.054], [-2.01, 7.091, 10.029], [-6.017, 7.09, 10.007], [-4.019, 4.309, 12.019], [-4.01, 10.192, 12.25], [-0.052, 4.506, 12.219], [-1.929, 2.617, 12.314], [-6.03, 8.47, 12.332], [-2.144, 8.306, 12.49], [-3.364, 5.964, 14.167], [1.658, 6.784, 14.662], [-5.993, 7.199, 14.828], [-1.051, 7.714, 15.296], [-2.52, 3.934, 16.107], [2.083, 4.332, 16.037], [-0.145, 2.156, 16.747], [-5.739, 4.819, 16.481], [-1.38, 6.041, 17.924], [-3.682, 8.141, 16.844], [0.838, 4.105, 18.919], [1.301, 7.263, 18.485], [-3.876, 4.424, 18.914], [-2.368, 8.428, 19.663], [-5.577, 7.012, 18.983], [-4.231, 10.911, 18.51], [-2.309, 5.852, 21.165], [-1.862, 2.57, 21.095], [-4.888, 9.184, 21.291], [-4.999, 4.414, 21.851], [0.3, 4.518, 21.834], [0.603, 0.688, 21.276]]}, "structure_relaxed_in_r2scan": {"lattice_angstrom": [[4.007, 5.667, 0.0], [-8.015, 5.667, 0.0], [-3.806, 4.732, 40.484]], "species": ["In", "In", "In", "In", "In", "In", "In", "In", "In", "In", "In", "In", "In", "Se", "Se", "Se", "Se", "Se", "Zn", "Se", "Zn", "Zn", "Zn", "Zn", "Zn", "Se", "Se", "Se", "Se", "Se", "Se", "Zn", "Zn", "Zn", "Se", "Se", "Se", "Zn", "Zn", "Zn", "Se", "Se", "Se", "Zn", "Zn", "Zn", "Se", "Se", "Se", "Zn", "Zn", "Zn", "Se", "Se", "Se", "Zn", "Zn", "Zn", "Se", "Se", "Se", "Zn", "Zn", "Zn", "Se", "Se", "Se", "Zn", "Zn", "Zn", "Se", "Se", "Se", "Zn", "Zn", "Zn", "Zn", "Zn", "Se", "Zn", "Se", "Se", "Se", "Se", "Se", "In", "In", "In", "In", "In", "In", "In", "In", "In", "In", "In", "In", "In", "In", "In", "In", "In", "In", "In", "In", "In", "In", "In", "In", "In"], "cartesian_positions_angstrom": [[-0.281, 2.096, -16.932], [-5.652, 3.505, -16.225], [-4.453, 8.109, -17.579], [-0.503, 6.329, -16.622], [1.6, 4.204, -15.865], [-2.677, 4.06, -16.081], [-5.656, 7.048, -14.95], [1.758, 7.055, -14.786], [-3.806, 10.802, -14.855], [-2.78, 6.618, -14.6], [-1.972, 8.294, -12.393], [-2.031, 2.734, -12.318], [-6.041, 8.416, -12.45], [-4.043, 4.453, -12.166], [-0.039, 4.482, -12.214], [-3.965, 10.099, -12.085], [1.984, 7.063, -9.978], [-5.989, 7.122, -10.026], [-4.02, 5.622, -10.036], [-2.001, 7.048, -9.973], [-0.013, 5.586, -10.047], [-3.98, 11.38, -9.991], [-2.003, 8.503, -8.009], [-2.012, 2.846, -8.001], [-6.001, 8.512, -8.01], [-4.015, 4.251, -8.01], [0.001, 4.239, -8.008], [-3.999, 9.928, -8.019], [-2.004, 7.084, -6.011], [-6.011, 7.084, -6.011], [-2.004, 1.417, -6.011], [-4.007, 5.667, -6.011], [-8.014, 5.667, -6.011], [0.0, 5.667, -6.011], [-4.007, 4.25, -4.007], [-4.007, 9.918, -4.007], [0.0, 4.25, -4.007], [-2.004, 8.501, -4.007], [-6.011, 8.501, -4.007], [-2.004, 2.834, -4.007], [-2.004, 7.084, -2.004], [-6.011, 7.084, -2.004], [-2.004, 1.417, -2.004], [-4.007, 5.667, -2.004], [-8.014, 5.667, -2.004], [0.0, 5.667, -2.004], [-4.007, 4.25, 0.0], [-4.007, 9.918, 0.0], [0.0, 4.25, 0.0], [-2.004, 8.501, 0.0], [-6.011, 8.501, 0.0], [-2.004, 2.834, 0.0], [-2.004, 7.084, 2.004], [-6.011, 7.084, 2.004], [-2.004, 1.417, 2.004], [-4.007, 5.667, 2.004], [-8.014, 5.667, 2.004], [0.0, 5.667, 2.004], [-4.007, 4.25, 4.007], [-4.007, 9.918, 4.007], [0.0, 4.25, 4.007], [-2.004, 8.501, 4.007], [-6.011, 8.501, 4.007], [-2.004, 2.834, 4.007], [-2.004, 7.084, 6.011], [-6.011, 7.084, 6.011], [-2.004, 1.417, 6.011], [-4.007, 5.667, 6.011], [-8.014, 5.667, 6.011], [0.0, 5.667, 6.011], [-4.002, 4.257, 8.003], [-3.99, 9.919, 8.016], [0.006, 4.257, 8.012], [-1.996, 8.507, 8.008], [-1.993, 2.858, 7.984], [-6.001, 8.518, 8.005], [-3.978, 5.697, 9.976], [-3.959, 11.279, 10.053], [2.035, 7.033, 9.911], [-0.012, 5.644, 10.031], [-1.989, 7.117, 10.019], [-5.992, 7.116, 10.019], [-3.963, 4.316, 12.004], [-3.954, 10.243, 12.248], [-0.021, 4.551, 12.195], [-1.865, 2.629, 12.271], [-5.985, 8.558, 12.329], [-2.083, 8.323, 12.521], [-3.372, 5.939, 14.21], [1.863, 6.896, 14.7], [-6.013, 7.232, 14.812], [-0.965, 7.64, 15.337], [-2.581, 3.919, 16.196], [2.157, 4.367, 16.064], [-0.078, 2.156, 16.808], [-5.85, 4.845, 16.474], [-1.363, 6.033, 17.91], [-3.655, 8.076, 16.807], [0.827, 4.078, 18.981], [1.342, 7.246, 18.371], [-3.87, 4.324, 18.986], [-2.35, 8.28, 19.65], [-5.51, 6.904, 18.98], [-4.282, 10.826, 18.726], [-2.443, 5.739, 21.233], [-2.161, 2.563, 21.137], [-4.876, 9.02, 21.409], [-5.35, 4.41, 21.921], [0.195, 4.258, 21.885], [0.52, 0.978, 21.286]]}}], "notes_on_the_results": {"notes": ["in cells 1, 2, 3 and 4 the two interfaces together are rich in the semiconductor's anions, as the search could choose among a face's endings and add atoms; a real contact with fewer to draw on could have another barrier", "at electron barriers under 0.22 eV the Fermi level is inside r²SCAN's own conduction band, whose electrons may hold the barrier up", "in 3 of its 4 cells the two crystals have mixed, so the interface isn't abrupt: the barrier there is that of the mixed layer found, and not of the contact's own crystal and face, and the interface energy includes the heat of that reaction, as far as this thin cell and short search let it go", "the search could add or remove atoms at the chemical potentials given, as if from a reservoir, and the interface energy includes what that gained; had the two crystals been their only source, with pure elements left over, the same cells would give 0.76 J/m², or less if those elements reacted in turn", "in cells 2 and 4 the thin contact has sheared, changed its structure or lost its order, as most atoms in its middle have left its crystal's sites, and the interface energy includes what that gained", "the learned potential has this contact's own cell up to 4% from r²SCAN's, so its choice of cells, and the strain energy that the interface energy rests on, are less sure", "the calculated gap is 0.2 to 0.4 eV narrower than the measured one"]}, "run_times": ["structure search with the learned potential PET-MAD, 8 runs (74 to 153 atoms): 290 to 831 s each on 16 vCPUs (AMD EPYC, Intel Xeon).", "r²SCAN relaxation in our DFT code, 4 runs (74 to 110 atoms): 52 to 177 s each on 16 vCPUs (AMD EPYC, Intel Xeon).", "r²SCAN single point in our DFT code (76 atoms): 312 s on 16 vCPUs (Intel Xeon).", "r²SCAN single point in our DFT code, 3 runs (74 to 110 atoms): 102 to 253 s each on 16 vCPUs (AMD EPYC, Intel Xeon)."]}